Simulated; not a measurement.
{"formula": "AgAlS2", "space_group": "I-42d", "property": "point defect", "of": {"defect": "interstitial Ag"}, "method": {"name": "HSE06 supercell at one k-point, with the atoms held where r²SCAN left them after a search in PBEsol, and corrected for its size", "program": "VASP 6.6.1, with our DFT code for the band gap and the permittivities, and pydefect 0.10.1 for the correction", "known_error": "This sort of defect wasn't checked systematically, but donors' levels deeper than 0.1 eV were 0.3 eV from measured ones on average, and anion vacancies' 0.5 eV."}, "notes": ["Charges from +3 to −1 were calculated, in a supercell of 48 atoms whose images lie 10.4 Å apart. There, at one mean-value k-point, away from Γ, VASP relaxed nine defect structures with PBEsol, and then, with r²SCAN, the best at each charge that the defect held. A relaxation stops, often at its first step in the second functional, once it is predicted to gain under 4 meV more in the first or 8 meV in the second, and that gain is counted. One that runs out of steps may have up to 50 meV left. The size correction (after Kumagai and Oba) uses a static permittivity of 7.5 to 7.7 by axis.", "Where Ag has a partly filled d or f shell, its levels are less sure, since its structures and spins are r²SCAN's, and a hybrid too can misplace such a shell.", "Only its likeliest places were calculated, so a lower one may have been missed. Only the nearest neighbours are listed, so longer bonds may be left out.", "The remaining notes are on the crystal's structure and ground state.", "r²SCAN puts Cu's and Ag's filled d levels too high, so such a compound's gap is typically 0.6 to 1.1 eV too narrow, and can close."], "caution": "Some of these results are doubtful; see the notes after them.", "structure": {"cell": {"a": 5.732, "c": 10.34}, "sites": [["Ag", "4a", 0, 0, 0], ["Al", "4b", 0, 0, 0.5], ["S", "8d", 0.2953, 0.25, 0.125]], "relaxed_in": "r²SCAN", "starting_structure": "a measured one from the Crystallography Open Database"}, "values": {"host_band_gap_eV": 3.15, "stable_charges": [1, -1], "further_charges_may_be_stable": true, "transition_levels": [{"charges": "+1/-1", "above_valence_band_eV": 3.0, "below_conduction_band_eV": 0.15}]}, "ground_state": {"method": "r²SCAN", "program": "our DFT code", "energy_above_hull_meV_per_atom": 0, "magnetic_order": "none"}, "notes_on_the_results": {"notes": ["VASP then ran HSE06 on four of the defect's structures and on the perfect cell, with the atoms held. Those are the states that were stable in r²SCAN or might become so, and the hybrid hasn't tested any other charge. The valence-band top is the perfect cell's highest level, moved by r²SCAN's step from its k-point to the true top, and the gap of 3.2 eV is HSE06's by our DFT code.", "As the Fermi level rises through the gap, the defect's charge goes from +1 to −1. (+1/−1) lies 3.00 eV above the valence-band top and 0.15 eV below the conduction-band bottom. It takes more than one electron at once, but there the charge 0 lies 0.04 eV higher, so near that a negative U isn't shown.", "Counting from the valence-band top, the study from r²SCAN's energies, in the same gap, has (+1/0) at 2.89 eV; (0/−1) unsettled at 3.00 eV. That study's energy at a charge of 0 isn't plain r²SCAN's, whose self-interaction tends to spread a carrier. The trapped electron's energy is taken from its orbital, as calculated in the same structure without that carrier. Not all of that study's levels are settled.", "At a charge of +1, it has 3 S at 2.52 to 2.60 Å, 2 Ag at 2.71 Å and 2 Al at 2.96 Å, and 2 Ag atoms have moved 0.9 to 1.0 Å away from it. At a charge of −1, it has 1 S at 2.44 Å, 2 Al at 2.60 Å and 2 Ag at 2.72 Å, and 2 Ag atoms have moved 0.9 to 1.1 Å away from it.", "HSE06 often makes so wide a gap too narrow, by a few tenths of an eV or, in the widest, by over 2 eV, so levels may lie further from one edge or both than is given, and one just inside the true gap may be missed."]}, "run_times": {"this_property": ["Our DFT code, r²SCAN single point (8 atoms, 75 k-points): 3 s on 4 vCPUs (AMD EPYC).", "Our DFT code, HSE06 single point with band energies (8 atoms, 75 k-points, bands at 2 k-points): 19 s on 16 vCPUs (AMD EPYC).", "Our DFT code, r²SCAN single point with band energies (8 atoms, 5×5×5 k-mesh, bands at 4 k-points): 4 s on 4 vCPUs (AMD EPYC).", "Our DFT code, r²SCAN DFPT Γ-point phonons, permittivity and Born charges with their ground state (8 atoms, 5×5×5 k-mesh, 5×5×5 k-mesh for the density and further k-points of its own for the field's response): 40 s on 16 vCPUs (Intel Xeon).", "pydefect, finite-size charge corrections, 19 runs: 2 to 3 s each on 4 vCPUs (AMD EPYC), summing to 41 s.", "Its runs, timed or not, include those on the perfect crystal, and the semilocal search for the defect's structures."]}}